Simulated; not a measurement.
{"step": "Ni(cyclo[CCHCHCHCH])(CH2CHCH2)* → Ni(CH2CHCH2)* + cyclo[CCHCHCHCH]*", "face": "NiAl(110)", "about": "Part of a network of reactions for the thermal atomic layer deposition of NiAl on itself. The slab was cut from the crystal at rev-vdW-DF2's lattice (a = 2.881 Å), and is 6.2 Å thick, with its lowest 50% of atoms held and Al and Ni outermost. In rev-vdW-DF2 it had the lowest surface energy of 8 endings of 5 low-index faces that aren't polar, each in its smallest cell, at chemical potentials midway between those of the film's equilibria with its two neighbouring solids. In rev-vdW-DF2's tests of this slab with Cl, CO and an adatom, a finer k-mesh than the energies' moved an energy of adsorption by up to 0.02 eV (1.2%), a wider cell (where the site was the same) by 0.01 eV (1.1%), and more held layers by 0.04 eV (2.9%), where the percentages are of those energies' mean size.", "method": "Plane-wave PAW DFT in our DFT code. rev-vdW-DF2 made the structures and vibrations, from starts that learned potentials proposed, and r²SCAN+rVV10, optB88-vdW and RPBE are single points on those structures. optB88-vdW is close kin to rev-vdW-DF2, so their agreement shows little, and RPBE has no dispersion, so it binds large fragments too weakly. A star marks what is adsorbed. Each fragment is alone in its cell on a clean face, where a film that grows is crowded and rough. Energies are electronic, with no zero-point energy unless they say so. The slab is Al32Ni32, with its lowest 32 atoms held, in a cell of 0.94 nm² by 25 Å, with a dipole correction. Its k-mesh is 2×2 shifted for structures and 3×3 for energies, which are extrapolated from a Gaussian smearing of 0.2 eV. Each energy had a search for lower electronic states. rev-vdW-DF2's also tested for a magnet, and the other methods have spin only where it found one. Wavenumbers are with the slab held still, so by the reduced mass the stretch of a bond to one of its atoms is too low, by up to about half where that atom is much the lighter. Reactants and products are each at their lowest found, and apart, from runs that aren't among those timed here. Atoms count as bonded within 1.22 times the sum of their covalent radii plus 0.1 Å, and hollows of different stacking aren't told apart.", "search": "The learned potential PET-MAD began 32 scans, and refined the lowest, which it also tried at 24 other places. Another learned potential climbed from 32 copies of the lowest tops. DFT tried 3 of the lowest paths, and a lower one may exist. Moves between sites and conformers are taken to be faster than the step. One calculator jumped between all these structures, which is the likely cause of any warning on its trajectory's energy.", "known_errors": ["Against 15 barriers of small molecules on Ru, Rh, Ir and NiAl, derived from measurements (three are those of functionals that match molecular beams, one of them RPBE), the mean absolute error was 0.41 eV (46% of the mean size) in rev-vdW-DF2, 0.50 (55%) in r²SCAN+rVV10, 0.35 (39%) in optB88-vdW and 0.16 (18%) in RPBE. On average rev-vdW-DF2 put the 7 from the gas 0.56 eV (77%) too low, the 5 splittings on the surface 0.29 eV (31%) too low and the 3 recombinations 0.28 eV (22%) too high. In rev-vdW-DF2, 29 differences between them of over 0.2 eV (0.87 on average) were 58% off, and 86% had the right sign. So rev-vdW-DF2 missed our pass mark (0.2 eV and 25%, with differences under 50% off and 85% right in sign). RPBE met it. Trends between faces are barely tested. No measured case had a halogen, a precursor or a large ligand, or was on Mo or a silicide.", "In all 26 whole reactions that were checked against tabulated enthalpies (of metal halides, carbonyls and RuO₄), all four methods put the way from the gaseous precursor to the film too far uphill, by a mean 1.6 to 1.9 eV a molecule (47% to 57% of the mean size). Their spread doesn't show this error, and how it's shared among the steps is unknown.", "A random 162 steps were searched again on PET-MAD alone, about three times as hard and from another seed. In rev-vdW-DF2 its top was over 0.1 eV lower (about 14% of a typical barrier) in 24, and that much higher in 11. Only 10 of the lower ones were converged saddles that lead to the products, and those were at most 0.5 eV lower.", "As a test of the program alone, VASP made r²SCAN+rVV10 single points on the same structures for 1099 steps of smaller fragments without spin. Its barriers differed from our DFT code's by a mean 0.004 eV (0.6% of their mean size), and by at most 0.03."], "outcome": "The top is a saddle that was converged on DFT's forces, with a negative curvature along its mode. DFT relaxations from its two sides gave the structures before and after it. Those could stop at 0.05 eV/Å, so either may be a shelf and no true minimum.", "top_above_the_reactants_eV": {"rev-vdW-DF2": 0.72, "r²SCAN+rVV10": 0.81, "optB88-vdW": 0.62, "RPBE": 0.61, "range": "0.20 eV, 29% of their mean size (0.19 eV without RPBE)"}, "reaction_energy_eV": {"rev-vdW-DF2": 0.32, "r²SCAN+rVV10": 0.38, "optB88-vdW": 0.23, "RPBE": 0.2, "range": "0.18 eV, 64% of their mean size (0.15 eV without RPBE)", "signs": "agree"}, "rates": {"about": "By transition-state theory, at kT/h over the highest in free energy of the top and the two sides, with no tunnelling, diffusion or count of equivalent paths. Where two fragments meet, a constant is per site, and is to be multiplied by both coverages. The adsorbate's atoms vibrate harmonically on a rigid slab, with imaginary modes and those under 50 cm⁻¹ raised to that, which understates the entropy of what is loosely bound.", "°C": [200, 300, 400], "forward": {"rev-vdW-DF2_zero_point_change_to_the_top_eV": -0.05, "rev-vdW-DF2_prefactor_over_the_top_at_300_°C_per_s": "2.2e+13", "log10_rate_constant_per_s": {"rev-vdW-DF2": [6.2, 7.5, 8.4], "r²SCAN+rVV10": [5.2, 6.7, 7.7], "optB88-vdW": [7.2, 8.3, 9.1], "RPBE": [7.3, 8.4, 9.2], "range": [2.1, 1.7, 1.5], "range_without_RPBE": [2.0, 1.6, 1.4]}}, "backward": {"rev-vdW-DF2_zero_point_change_to_the_top_eV": -0.02, "rev-vdW-DF2_prefactor_over_the_top_at_300_°C_per_s": "5.2e+12", "log10_rate_constant_per_s": {"rev-vdW-DF2": [8.6, 9.4, 9.9], "r²SCAN+rVV10": [8.3, 9.1, 9.7], "optB88-vdW": [8.8, 9.5, 10.0], "RPBE": [8.5, 9.3, 9.8], "range": [0.5, 0.4, 0.3], "range_without_RPBE": [0.5, 0.4, 0.3]}}}, "in_rev-vdW-DF2": {"apart": {"Ni(cyclo[CCHCHCHCH])(CH2CHCH2)*": "Ni to 2 Al and 2 Ni; C to 1 Ni (×3); C to 1 Al", "Ni(CH2CHCH2)*": "Ni to 2 Al and 2 Ni", "cyclo[CCHCHCHCH]*": "C to 1 Al; C to 1 Ni (×2)"}, "along_the_path": {"before": {"eV_against_the_top_on_the_structures_mesh": -0.59, "parting_Ni1–C10_Å": 1.93, "bonded": "Ni to 2 Al and 1 Ni; C to 1 Al and 1 Ni; C to 1 Ni (×2); C to 1 Al"}, "top": {"eV_against_the_top_on_the_structures_mesh": 0.0, "parting_Ni1–C10_Å": 2.43, "bonded": "Ni to 1 Al and 2 Ni; C to 1 Al; C to 1 Ni (×2)"}, "after": {"eV_against_the_top_on_the_structures_mesh": -0.41, "parting_Ni1–C10_Å": 3.56, "bonded": "Ni to 2 Al and 2 Ni; C to 1 Al; C to 1 Ni (×2)"}}, "at_the_top": {"bonds_to_the_slab_Å": {"Ni1–Al(s)": [2.37], "Ni1–Ni(s)": [2.46, 2.57], "C10–Al(s)": [2.02], "C11–Ni(s)": [2.15], "C17–Ni(s)": [2.14]}, "own_bonds_Å": {"Ni1–C2": 2.06, "Ni1–C5": 1.97, "C2–C5": 1.42, "Ni1–C7": 2.07, "C5–C7": 1.41, "C10–C11": 1.46, "C11–C13": 1.45, "C13–C15": 1.39, "C10–C17": 1.46, "C15–C17": 1.45}, "bader_charge_e": -1.13, "bader_charges_e": {"Ni1": 0.08, "C2": -0.13, "C5": -0.07, "C7": -0.12, "C10": -0.64, "C11": -0.15, "C13": -0.12, "C15": -0.12, "C17": -0.15}, "work_function_eV": {"clean": 4.89, "with_it": 4.23}, "d_band_centre_of_the_bonded_atoms_when_clean_eV": -1.53, "largest_move_of_a_slab_atom_Å": 0.14, "wavenumbers_cm-1": "107i 52 59 73 87 95 108 139 147 159 223 305 318 349 387 511 575 589 660 666 701 709 741 805 814 846 850 866 897 927 977 991 996 1036 1073 1110 1187 1203 1248 1271 1335 1373 1408 1452 1471 3025 3030 3049 3064 3068 3098 3113 3114 3119", "structure_Å": "Ni1 0.00 0.00 1.77; C2 -0.13 1.44 3.23; H3 -1.13 1.88 3.14; H4 0.68 2.16 3.32; C5 0.03 0.13 3.73; H6 0.99 -0.18 4.16; C7 -0.94 -0.85 3.40; H8 -0.76 -1.90 3.63; H9 -1.99 -0.56 3.25; C10 1.94 -1.47 1.65; C11 3.27 -1.00 2.01; H12 3.50 0.04 2.25; C13 4.01 -2.11 2.58; H14 5.01 -2.05 2.99; C15 3.19 -3.24 2.56; H16 3.45 -4.22 2.97; C17 1.91 -2.88 1.99; H18 1.00 -3.42 2.24; Al(s) 1.12 -0.91 -0.11; Ni(s) 0.35 1.46 -0.18; Ni(s) -1.36 -1.00 -0.18; Ni(s) 3.73 -0.90 -0.09; Ni(s) 1.99 -3.37 -0.09"}}, "doubts": ["Some of these results are doubtful; see the notes after them."], "notes_on_the_results": {"doubts": ["Ni(cyclo[CCHCHCHCH])(CH2CHCH2)* has a ring that lies on the slab, and holds its Ni by only one carbon, so it's well on the way to splitting."]}, "run_times": ["a search for a fragment's poses with the learned potential PET-MAD (82 atoms): 738 s on 16 vCPUs (AMD EPYC).", "a search for a step's saddles with the learned potential PET-MAD (82 atoms): 1,124 s on 16 vCPUs (AMD EPYC).", "rev-vdW-DF2 search for a saddle and its ends in our DFT code, with the learned potential PET-MAD choosing the steps, 2 runs (82 atoms): 401 to 689 s each on 16 vCPUs (AMD EPYC).", "rev-vdW-DF2 relaxation of a slab in our DFT code (64 atoms): 23 s on 16 vCPUs (AMD EPYC).", "rev-vdW-DF2 single point on a slab in our DFT code, with a search for lower electronic states, 3 runs (64 to 82 atoms): 12 to 255 s each on 16 vCPUs (AMD EPYC).", "r²SCAN+rVV10 single point on a slab in our DFT code, with a search for lower electronic states, 2 runs (64 to 82 atoms): 68 to 134 s each on 16 vCPUs (AMD EPYC).", "optB88-vdW single point on a slab in our DFT code, with a search for lower electronic states, 2 runs (64 to 82 atoms): 25 to 55 s each on 16 vCPUs (AMD EPYC).", "RPBE single point on a slab in our DFT code, with a search for lower electronic states, 2 runs (64 to 82 atoms): 17 to 35 s each on 16 vCPUs (AMD EPYC).", "searches for saddles and their ends with a learned potential, and not DFT (82 atoms): 32 s on one shared H100.", "rev-vdW-DF2 force constants of an adsorbate by finite differences in our DFT code, 3 runs (82 atoms): 469 to 515 s each on 16 vCPUs (AMD EPYC)."]}